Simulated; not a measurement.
{"formula": "BaNbSbO6", "space_group": "P-31c", "property": "point defect", "of": {"defect": "Sb vacancy"}, "method": {"name": "r²SCAN supercell at one k-point, searched from several starting structures in PBEsol, corrected for its size, and set against HSE06's band edges", "program": "VASP 6.6.1, with our DFT code for the band edges and the permittivity, and pydefect 0.10.1 for the correction"}, "notes": ["Charges from +3 to −5 were calculated, in a supercell of 72 atoms whose images lie 10.7 Å apart. There, at one mean-value k-point, away from Γ, VASP relaxed 67 defect structures with PBEsol, and then, with r²SCAN, the best at each charge that the defect held. A relaxation stops, often at its first step in the second functional, once it is predicted to gain under 4 meV more in the first or 8 meV in the second, and that gain is counted. One that runs out of steps may have up to 50 meV left. The size correction (after Kumagai and Oba) uses a static permittivity of 12.2 to 15.5 by axis.", "O₂ is taken as no richer than at 1000 K and 1 bar, and all else is at 0 K.", "The remaining notes are on the crystal's structure and ground state.", "In a wide-gap oxide of Ti, V, Nb, Ta, Mo or W, the gap in r²SCAN is typically 0 to 15% below the measured edge of absorption, by our tests."], "caution": "Some of these results are doubtful; see the notes after them.", "structure": {"cell": {"a": 5.368, "c": 11.401}, "sites": [["Ba", "2b", 0, 0, 0], ["Nb", "2c", "1/3", "2/3", 0.25], ["Sb", "2d", "2/3", "1/3", 0.25], ["O", "12i", 0.0012, 0.393, 0.6523]], "relaxed_in": "r²SCAN", "starting_structure": "a calculated one from the Alexandria database"}, "values": {"host_band_gap_eV": 4.21, "stable_charges": null, "transition_levels": [{"charges": "+1/0", "above_valence_band_eV": null, "below_conduction_band_eV": null}, {"charges": "0/-1", "above_valence_band_eV": 2.23, "below_conduction_band_eV": 1.98}, {"charges": "-1/-2", "above_valence_band_eV": 2.68, "below_conduction_band_eV": 1.53}, {"charges": "-2/-3", "above_valence_band_eV": 3.21, "below_conduction_band_eV": 1.0}, {"charges": "-3/-5", "above_valence_band_eV": 3.49, "below_conduction_band_eV": 0.72}], "formation_energy_with_fermi_level_at_valence_band_top_eV": {"+1": null, "0": 6.04, "-1": 8.27, "-2": 10.95, "-3": 14.16, "-4": 17.65, "-5": 21.14}, "formation_energy_with_fermi_level_in_mid_gap_eV": 6.04, "growth_for_these_energies": {"favours_the_defect": "most", "chemical_potentials_from_elements_at_0_K_eV": {"Sb": -3.11}, "in_equilibrium_with": ["the phases into which the crystal would decompose, in its place", "O₂ gas at 1000 K and 1 bar", "solid BaNb₂O₆ from the Materials Project", "solid BaSb₂O₆ from the Materials Project", "solid Ba₅Nb₄O₁₅ from the Materials Project"]}, "opposite_growth": {"chemical_potentials_from_elements_at_0_K_eV": {"Sb": 0.0}, "in_equilibrium_with": ["the phases into which the crystal would decompose, in its place", "elemental Sb"], "adds_to_formation_energy_eV": 3.11}, "unpaired_electrons": {"+1": 0, "0": 1, "-1": 0, "-2": 1, "-3": 0, "-5": 0}, "capture_of_a_carrier": {"charge_before": -1, "captures": "hole", "zero_phonon_line_eV": 2.23, "relaxation_energy_eV": 1.12, "mean_phonon_energy_meV": 59, "huang_rhys_factor": 18.8, "classical_barrier_to_nonradiative_capture_eV": 0.28, "emission_peak_if_radiative_eV": 1.11, "emission_width_at_300_K_eV": 0.67}}, "ground_state": {"method": "r²SCAN", "program": "our DFT code", "energy_above_hull_meV_per_atom": 47, "magnetic_order": "none"}, "notes_on_the_results": {"notes": ["Aligned by the mean electrostatic potential, HSE06's valence-band top lies 0.77 eV below r²SCAN's, and its conduction-band bottom 0.35 eV above r²SCAN's, whose gap is 3.08 eV with the supercell's settings. These values leave out spin–orbit coupling, which hardly changes the ground state's gap. Unless it is said below, a deep level stays put while those edges move, so its depth changes by that edge's shift.", "The level (−3/−5) takes more than one electron at once, but there the charge −4 lies 0.01 eV higher, so near that a negative U isn't shown.", "At a charge of −5, its 6 nearest O (at first 1.99 Å away) move about 0.3 Å outwards. At a charge of −3, its 6 nearest O (at first 1.99 Å away) move by up to 0.6 Å outwards and 0.4 Å inwards, and two O have formed a bond of 1.46 Å. At a charge of −2, with one unpaired electron and 89% of the atoms' spin on two O, one O atom nearby moves 1.0 Å, and then has 1 O at 1.35 Å, while 5 other O atoms move 0.6 to 0.8 Å. At a charge of −1, one O atom nearby moves 1.8 Å, into the empty site, and then has 2 O at 1.43 to 1.49 Å. At a charge of 0, with one unpaired electron and 93% of the atoms' spin on three O, one O atom nearby moves 1.8 Å, into the empty site, and then has 2 O at 1.36 to 1.39 Å.", "At a charge of +1 it or the atoms near it can rearrange, but the best such structure that was found misses being stable by 0.46 eV where it comes nearest: one O atom nearby moves 1.7 Å, and then has 2 O at 1.42 Å, while one other O atom moves 1.1 Å, and 4 atoms have between them formed 3 O–O bonds of 1.41 to 1.50 Å.", "These energies put the crystal 47 meV per atom above its competing phases of other formulas, so it is taken as level with them, which narrows the chemical potentials' range or fixes them.", "At a charge of −1 the defect can capture a hole from the valence-band top, which frees 2.23 eV. The atoms then move, by 3.5 amu^½ Å in mass-weighted distance, and give 1.12 eV to phonons, so the emission peaks at 1.11 eV. Of that relaxation, 0.38 eV is the correction for the cell's size, mostly for the ions' polarisation beyond it. The motion and its forces are only those within the cell. By the forces that set off that motion, the phonons' mean energy is 59 meV, and so the Huang–Rhys factor is 19. That makes the band 0.61 eV wide at half its height in the cold, and 0.67 eV at 300 K. The two states' parabolas cross 0.28 eV up, which is the classical barrier to capture without light. Any error in HSE06's gap passes into these energies. Stiff modes rule the phonons' mean energy, so the Huang–Rhys factor is a lower bound. The hole is taken from its band's edge, though by this method it first traps itself in this crystal, by 0.80 eV, which would lower the zero-phonon line by as much. In our tests in GaN, this method's emission peaks were 0.15 to 0.9 eV too low.", "At a charge of −3 or above, the vacancy's holes can bond the anions around it in many ways. So further starting structures brought those anions together, or moved one towards the empty site. The most promising new structures, if any, were also relaxed in r²SCAN, and count where it finds them clearly lower. A still lower one isn't ruled out. At a charge of −5 the correction for the cell's size is 5.8 eV. It takes the charge as a point, and hasn't been tested here at so high a charge, so what rests on that state is less sure than usual. Not every starting structure settled in the search for a distortion that traps a hole at a charge of −5, so a lower state at a charge of −4 may have been missed.", "These further numbers aren't settled. At a charge of −4 the search for a trapped hole found one that is bound by 3.80 eV, but its level reached the gap's other edge, where this method can't follow it.", "At a charge of +2, but for the move of the valence-band top to HSE06's, holes are bound hardly more deeply than in the perfect crystal, if at all, and may lie on the host. So that charge isn't counted. The closed shell at a charge of +1 came out unstable beside a stable open one, from whose structure it wasn't started. So a lower form or spin of it may have been missed, and its energy and levels aren't settled. With the Fermi level at the valence-band top, Nb on Sb's site and a distant vacancy of Nb together cost 0.5 eV less, so there this vacancy may turn into such a pair. Whether a charge more positive than +1 is stable isn't known, since that turns on an energy that this method can't give.", "These numbers aren't settled, and are only for information. The charges that came out stable are +3, +2, 0, −1, −2, −3 and −5. With the Fermi level at the valence-band top, the formation energy came out at 3.15 eV at a charge of +3, 3.74 eV at +2 and 5.35 eV at +1. Counted from the valence-band top, the runs put the level (+3/+2) at 0.59 eV and the level (+2/0) at 1.15 eV.", "The size correction reaches 5.8 eV, so the energy at a charge of −3, −4 and −5 is less sure. Only the nearest neighbours are listed, so longer bonds may be left out. In such a compound of Nb, HSE06's gap may be too wide as well as too narrow, and the levels' depths err with it. The edges' error also passes into the formation energies of charged states, and of those with a shallow or localised carrier."], "on_the_method": {"known_error": "This sort of defect wasn't checked systematically, but donors' levels deeper than 0.1 eV were 0.4 eV from measured ones on average, and anion vacancies' 0.6 eV; formation energies were 0.5 eV off for Schottky and Frenkel pairs, nearly all in halides, and a like calculation of neutral oxygen vacancies was 0.8 eV off."}}, "run_times": {"this_property": ["Our DFT code, r²SCAN single point (18 atoms, 48 k-points): 11 s on 4 vCPUs (AMD EPYC).", "Our DFT code, HSE06 single point (18 atoms, 32 k-points): 29 s on 16 vCPUs (AMD EPYC).", "Our DFT code, r²SCAN single point with band energies (18 atoms, 75 k-points, bands at 4 k-points): 9 s on 4 vCPUs (AMD EPYC).", "Our DFT code, r²SCAN DFPT Γ-point phonons, permittivity and Born charges with their ground state (18 atoms, 48 k-points, further k-points of its own for the field's response): 33 s on 16 vCPUs (AMD EPYC).", "pydefect, finite-size charge corrections, 88 runs: 1 to 4 s each on 4 vCPUs, summing to 3.5 min.", "Its runs, timed or not, include those on the perfect crystal, and any on an element, but not those behind its hull of competing phases."]}}